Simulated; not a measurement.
{"formula": "HoVO4", "space_group": "I4_1/amd", "property": "effective masses", "method": {"name": "r²SCAN without spin–orbit coupling or phonons, as the bare bands' conductivity masses, averaged over each edge's carriers at 300 K", "program": "Our DFT code and BoltzTraP2 26.3.1"}, "notes": ["A carrier's mass is the harmonic mean over directions.", "The distance to the next band is the least at one k-point, among the states within 0.1 eV of the edge.", "Real 4f levels, which are left out, can lie within the gap, and then take the place of a band edge.", "The remaining notes are on the crystal's structure and ground state.", "Ho is calculated as trivalent, with its 4f electrons held in the core, so their moment and levels are left out. Its PAW file is pslibrary's, regenerated with an added f projector that was set by agreement with VASP.", "The gap in r²SCAN is usually too narrow, but the 4f levels that are left out, above all Pr's and Tb's, can really lie inside a wide gap, and make the real one narrower still."], "caution": "Some of these results are doubtful; see the notes after them.", "values": {"electron_mass_mₑ": 1.2, "electron_masses_by_direction_mₑ": {"in the ab plane": 1.4, "along c": 1.0}, "electron_density_of_states_mass_mₑ": 1.2, "effective_density_of_conduction_states_at_300_K_per_cm3": 3.3e+19, "conduction_bottom_at": "Γ", "distance_to_the_next_conduction_band_eV": 0.59, "hole_mass_mₑ": 4.2, "hole_masses_by_direction_mₑ": {"in the ab plane": 3.5, "along c": 6.8}, "hole_density_of_states_mass_mₑ": 6.2, "effective_density_of_valence_states_at_300_K_per_cm3": 3.8e+20, "valence_top_at": "Γ", "distance_to_the_next_valence_band_eV": 0.07}, "structure": {"origin_choice": 2, "cell": {"a": 7.09, "c": 6.25}, "sites": [["Ho", "4a", 0, 0.75, 0.125], ["V", "4b", 0, 0.25, 0.375], ["O", "16h", 0, 0.0653, 0.2001]], "relaxed_in": "r²SCAN", "starting_structure": "a measured one from the Crystallography Open Database"}, "ground_state": {"method": "r²SCAN", "program": "our DFT code", "energy_above_hull_meV_per_atom": 0, "magnetic_order_without_4f_moments": "none"}, "notes_on_the_results": {"notes": ["The remaining notes are on the crystal's structure and ground state.", "Only estimates put some other structures of this formula higher, so one may still be lower. They rest partly on a stored DFT result in our DFT code's r²SCAN+rVV10, shifted by a fit to the scale of our DFT code's r²SCAN, and partly on structures that a learned potential relaxed, and DFT didn't."], "on_the_method": {"known_error": "We have no test on bands as narrow as its holes', whose masses depend strongly on the functional, and whose real carriers often hop as small polarons."}}, "run_times": {"this_property": ["Our DFT code, r²SCAN single point with band energies, 2 runs (12 atoms, 4×4×4 k-mesh): 5 s (bands at 1 k-point) and 7 s (bands at 40 k-points) on 4 vCPUs (AMD EPYC).", "Our DFT code, r²SCAN single point with band energies, 4 runs (12 atoms, 4×4×4 k-mesh): from 6 s (bands at 219 k-points) to 10 s (bands at 320 k-points) on 16 vCPUs, summing to 30 s.", "BoltzTraP2, band interpolation and Boltzmann transport (12 atoms, 7 bands, 441 irreducible k-points): 7 s on 4 vCPUs (Intel Xeon).", "Together these used 9.3 vCPU-minutes."]}}